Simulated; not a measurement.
{"material": "amorphous SiO₂/largely crystalline HfO₂ with an oxide layer of 50% Be and 50% Ce", "family": "dipole layers between amorphous silica and largely crystalline hafnia", "design": {"dopant": "Be", "codopant": "Ce", "share": 50}, "added_cations_1e14_per_cm2": {"Be": 3.63, "Ce": 3.63}, "method": "Learned potentials made this structure. NEP89 quenched the two films, and PET-MAD relaxed them, and then, with every mass set to 25 u, melted the middle of the stack at 5000 K, held it at 3200 K for 4.5 ps, cooled it to 1400 K in 9 ps and then to 100 K, and relaxed it. r²SCAN at 500 eV (PAW, Γ point, dipole correction) then relaxed it for up to 12 steps, towards 0.12 eV/Å. Atoms tagged 0 stayed where the potentials put them, and those tagged 2 moved as one body. The undoped stacks' and crystalline oxides' values were calculated beforehand in the DFT code, with the same PAW files. A threshold shift is the vacuum step of a blank, which is the same stack with a layer of HfO₂, less this stack's.", "check_against_measurements": "This method missed its check: for six elements, differences between mean shifts were 0.32 V off, where 0.25 was allowed and predicting no change gives 0.44. That supports a large change's direction, and not its size. The other quantities are unchecked. No measured shift was compared for Be. No measured shift was compared for Ce.", "limits": "There is no silicon channel, gate metal or fixed charge, and the layer was put at the interface by hand. The potentials have no explicit long-range electrostatics. PET-MAD's energies favour large dipoles more than r²SCAN's do, so it probably exaggerates differences between layers. The slab's free faces can set its gap. The melt's height is fixed by an assumed volume for each oxide, which the added thickness mostly repeats.", "note": "This is one small glass. Its step scatters from glass to glass by 0.6 to 1.2 V, depending on the layer, so only the mean of many is a prediction. A state's shares are as the DFT code divides it among the atoms, and another division would give other shares.", "zero_of_the_shifts": "The blank only adds HfO₂ to HfO₂, which should shift nothing, yet its vacuum step lies 0.26 ± 0.05 V from that of the stack with no layer, for an unknown cause. So the zero of these shifts is unsure by about that much, and those from the blank were mostly more negative than the measured ones.", "threshold_shift_of_all_cells_V": {"mean": -0.338, "standard_error": 0.061, "cells": 125, "mean_from_the_stack_with_no_layer": -0.088}, "r2SCAN": {"vacuum_step_hafnia_less_silica_eV": -0.608, "slab_gap_eV": 1.176, "highest_filled_state_shares": {"O": 0.95, "Si": 0.0, "Hf": 0.05, "Be": 0.0, "Ce": 0.0}, "lowest_empty_state_shares": {"O": 0.03, "Si": 0.0, "Hf": 0.0, "Be": 0.0, "Ce": 0.97}, "threshold_shift_V": -0.985, "largest_force_left_eV_per_angstrom": 0.074, "dopants": {"Be": {"effective_coordination_number": 3.28, "oxygen_bond_angstrom": 1.585, "share_of_its_oxygens_on_Si": 0.17, "share_of_its_oxygens_on_Hf": 0.83}, "Ce": {"effective_coordination_number": 4.55, "oxygen_bond_angstrom": 2.211, "share_of_its_oxygens_on_Si": 0.38, "share_of_its_oxygens_on_Hf": 0.62}}, "Si_O_Si_bridges": 43, "oxygens_on_one_Si": 10, "O_O_bonds": 0}, "structure_from_the_learned_potentials": {"cell_angstrom": [10.5, 10.5, 28.0], "elements": "O O O Si O O Si O O Si Si Si O O Si Si O Si O Si O Si Si Si O O Si O Si O O O Si Si O O Si O O Si O O Si O O O O O O O O O O Si O Si Si O O Si O O O O O O O O Si O O O O O O O Hf Hf Hf Hf Hf Hf O Hf O Hf O O O O Hf O Hf O O O Hf O O Hf O O O O O O Hf Hf O O O O Hf Hf O O O O O O O O O O Hf O O O O O Hf Hf Hf Hf O Hf O Hf O O O O O Hf O O Be O O Ce Be O Ce O Be Ce O O O Be O O O Ce", "tags": "10010000100000111011110111110010001010000100001011110011000110000111010121122221211111121222112222112211111121212121211121222121221122221212122111111111111111111111", "positions_angstrom": [[8.657, 2.641, 14.441], [1.394, 6.51, 7.263], [8.62, 4.161, 5.006], [5.67, 6.295, 13.792], [8.257, 10.079, 8.546], [5.277, 7.773, 5.478], [3.845, 8.242, 6.046], [9.301, 0.424, 6.444], [5.056, 8.488, 9.969], [4.896, 7.31, 8.756], [1.675, 0.043, 8.631], [8.517, 4.153, 8.134], [9.757, 8.275, 7.177], [2.667, 0.768, 7.594], [8.264, 9.822, 10.142], [7.161, 3.527, 10.477], [2.951, 3.141, 14.077], [6.628, 7.547, 6.332], [4.463, 6.032, 9.652], [3.24, 1.26, 10.748], [3.952, 2.204, 9.657], [10.026, 7.554, 10.879], [4.367, 3.67, 6.048], [5.42, 9.556, 11.174], [9.354, 0.23, 10.966], [5.941, 4.383, 11.07], [0.388, 5.783, 13.19], [2.736, 9.572, 14.498], [2.022, 5.938, 5.881], [6.277, 7.185, 7.898], [0.355, 8.737, 11.658], [3.202, 4.806, 5.914], [3.911, 0.792, 6.584], [8.727, 9.536, 7.095], [6.518, 2.522, 9.361], [3.847, 7.892, 7.65], [10.063, 10.011, 12.293], [3.892, 2.138, 5.626], [4.679, 3.568, 7.638], [0.535, 7.675, 7.984], [0.061, 2.708, 6.175], [7.826, 2.716, 11.669], [7.195, 4.681, 5.676], [7.486, 8.92, 6.264], [1.434, 8.998, 8.228], [0.747, 5.16, 5.164], [9.971, 6.321, 11.92], [3.81, 9.864, 5.803], [0.169, 7.097, 9.46], [8.153, 4.563, 9.651], [6.824, 10.27, 10.724], [2.467, 2.222, 11.785], [7.202, 4.192, 7.214], [10.064, 4.243, 5.825], [4.689, 5.217, 14.543], [4.735, 5.42, 11.154], [5.148, 2.332, 8.566], [7.341, 6.294, 5.615], [0.371, 0.977, 8.43], [2.505, 3.648, 12.584], [2.161, 0.223, 10.136], [2.702, 7.331, 5.291], [9.688, 4.899, 7.277], [8.979, 2.593, 8.25], [5.714, 4.137, 5.198], [5.196, 6.522, 12.253], [3.444, 4.658, 11.736], [8.591, 8.246, 10.466], [9.943, 1.676, 7.299], [7.25, 5.949, 13.969], [5.21, 1.019, 7.58], [4.348, 0.276, 11.366], [10.008, 0.717, 22.994], [5.329, 7.549, 14.81], [10.016, 9.511, 19.352], [1.258, 3.11, 20.978], [3.011, 4.528, 21.46], [1.258, 1.865, 22.566], [8.264, 7.11, 22.569], [8.307, 4.443, 15.109], [6.51, 4.529, 21.459], [1.329, 3.112, 18.736], [4.225, 3.607, 17.057], [8.299, 8.361, 18.915], [1.065, 4.364, 12.719], [4.711, 3.214, 15.212], [5.736, 1.868, 14.02], [8.27, 8.359, 20.987], [6.686, 7.015, 18.942], [1.26, 5.638, 21.179], [10.011, 9.774, 21.472], [1.262, 8.36, 20.986], [8.603, 2.681, 18.784], [9.999, 4.327, 19.338], [10.014, 8.406, 22.949], [3.01, 8.408, 22.942], [8.259, 1.863, 22.564], [3.008, 3.16, 22.934], [8.847, 3.894, 17.132], [3.264, 0.311, 17.698], [10.009, 3.159, 22.94], [4.759, 0.39, 21.175], [7.643, 1.09, 17.828], [5.051, 6.44, 17.196], [6.55, 9.614, 19.331], [6.502, 4.114, 15.965], [4.679, 7.961, 18.696], [1.645, 8.029, 15.289], [4.761, 5.642, 21.171], [1.719, 9.579, 17.058], [6.507, 3.159, 22.93], [10.263, 1.818, 18.868], [3.008, 9.776, 21.468], [6.638, 5.412, 17.614], [3.014, 5.965, 22.988], [6.486, 4.01, 19.105], [8.262, 0.386, 21.18], [0.387, 0.537, 13.213], [1.353, 4.765, 17.478], [8.704, 9.585, 13.128], [3.009, 0.72, 22.99], [8.272, 6.266, 16.636], [1.257, 0.388, 21.181], [4.757, 3.116, 20.976], [6.509, 9.777, 21.468], [4.627, 9.264, 17.167], [6.511, 5.966, 22.987], [3.87, 1.125, 15.788], [8.265, 3.11, 20.978], [8.262, 5.639, 21.176], [1.185, 8.433, 18.741], [4.516, 3.019, 18.9], [4.758, 1.865, 22.56], [4.762, 7.112, 22.566], [10.01, 5.964, 22.992], [10.011, 4.525, 21.464], [10.204, 8.618, 15.056], [1.261, 7.111, 22.57], [2.999, 4.257, 19.431], [6.512, 8.408, 22.94], [9.812, 7.008, 19.066], [4.76, 8.364, 20.984], [6.507, 0.719, 22.988], [10.042, 5.609, 17.701], [1.45, 6.888, 13.648], [2.895, 6.64, 15.988], [7.773, 0.009, 16.683], [0.778, 7.18, 17.081], [2.818, 1.772, 19.008], [4.918, 9.884, 14.742], [6.4, 0.424, 18.539], [5.112, 1.164, 18.379], [7.621, 1.275, 13.246], [9.905, 5.499, 14.463], [2.238, 6.176, 17.358], [8.317, 8.178, 14.939], [7.142, 10.325, 15.248], [8.258, 9.087, 17.045], [1.502, 1.905, 16.749], [4.383, 6.467, 15.761], [2.842, 7.053, 18.623], [3.035, 9.5, 19.324], [5.66, 9.22, 12.744], [1.637, 1.158, 14.929]]}, "structure_after_r2SCAN": {"cell_angstrom": [10.5, 10.5, 28.0], "elements": "O O O Si O O Si O O Si Si Si O O Si Si O Si O Si O Si Si Si O O Si O Si O O O Si Si O O Si O O Si O O Si O O O O O O O O O O Si O Si Si O O Si O O O O O O O O Si O O O O O O O Hf Hf Hf Hf Hf Hf O Hf O Hf O O O O Hf O Hf O O O Hf O O Hf O O O O O O Hf Hf O O O O Hf Hf O O O O O O O O O O Hf O O O O O Hf Hf Hf Hf O Hf O Hf O O O O O Hf O O Be O O Ce Be O Ce O Be Ce O O O Be O O O Ce", "tags": "10010000100000111011110111110010001010000100001011110011000110000111010121122221211111121222112222112211111121212121211121222121221122221212122111111111111111111111", "positions_angstrom": [[8.693, 2.433, 14.28], [1.394, 6.51, 7.263], [8.62, 4.161, 5.006], [5.737, 6.159, 13.621], [8.257, 10.079, 8.546], [5.277, 7.773, 5.478], [3.845, 8.242, 6.046], [9.301, 0.424, 6.444], [5.073, 8.47, 9.946], [4.896, 7.31, 8.756], [1.675, 0.043, 8.631], [8.517, 4.153, 8.134], [9.757, 8.275, 7.177], [2.667, 0.768, 7.594], [8.268, 9.782, 10.118], [7.154, 3.517, 10.446], [2.93, 3.121, 13.991], [6.628, 7.547, 6.332], [4.433, 6.004, 9.583], [3.274, 1.197, 10.736], [3.972, 2.171, 9.67], [9.99, 7.479, 10.824], [4.367, 3.67, 6.048], [5.453, 9.512, 11.143], [9.38, 0.179, 10.915], [5.882, 4.31, 11.024], [0.373, 5.661, 13.063], [2.783, 9.438, 14.289], [2.022, 5.938, 5.881], [6.277, 7.185, 7.898], [0.367, 8.646, 11.566], [3.202, 4.806, 5.914], [3.911, 0.792, 6.584], [8.727, 9.536, 7.095], [6.538, 2.505, 9.324], [3.847, 7.892, 7.65], [10.093, 9.916, 12.209], [3.892, 2.138, 5.626], [4.679, 3.568, 7.638], [0.535, 7.675, 7.984], [0.061, 2.708, 6.175], [7.832, 2.71, 11.63], [7.195, 4.681, 5.676], [7.486, 8.92, 6.264], [1.434, 8.998, 8.228], [0.747, 5.16, 5.164], [9.89, 6.246, 11.863], [3.81, 9.864, 5.803], [0.146, 7.034, 9.42], [8.137, 4.575, 9.644], [6.841, 10.271, 10.702], [2.475, 2.123, 11.777], [7.202, 4.192, 7.214], [10.064, 4.243, 5.825], [4.74, 5.089, 14.348], [4.683, 5.361, 11.064], [5.148, 2.332, 8.566], [7.341, 6.294, 5.615], [0.371, 0.977, 8.43], [2.47, 3.59, 12.492], [2.191, 0.17, 10.127], [2.702, 7.331, 5.291], [9.688, 4.899, 7.277], [8.979, 2.593, 8.25], [5.714, 4.137, 5.198], [5.174, 6.477, 12.132], [3.384, 4.603, 11.631], [8.56, 8.198, 10.426], [9.943, 1.676, 7.299], [7.305, 5.767, 13.722], [5.21, 1.019, 7.58], [4.382, 0.219, 11.368], [10.063, 0.511, 22.741], [5.472, 7.387, 14.684], [10.059, 9.321, 19.094], [1.314, 2.904, 20.725], [3.066, 4.321, 21.206], [1.314, 1.659, 22.313], [8.32, 6.903, 22.316], [8.335, 4.244, 14.895], [6.566, 4.322, 21.206], [1.39, 2.934, 18.492], [4.244, 3.434, 16.843], [8.355, 8.171, 18.677], [0.991, 4.229, 12.557], [4.751, 3.091, 15.022], [5.728, 1.701, 13.852], [8.325, 8.153, 20.734], [6.723, 6.84, 18.716], [1.316, 5.432, 20.926], [10.067, 9.567, 21.219], [1.317, 8.153, 20.733], [8.663, 2.51, 18.556], [10.055, 4.15, 19.066], [10.07, 8.2, 22.696], [3.065, 8.202, 22.689], [8.315, 1.656, 22.311], [3.063, 2.954, 22.681], [8.892, 3.731, 16.877], [3.276, 0.146, 17.513], [10.064, 2.952, 22.686], [4.814, 0.183, 20.922], [7.697, 0.922, 17.593], [5.05, 6.222, 17.019], [6.604, 9.436, 19.066], [6.533, 3.958, 15.737], [4.702, 7.77, 18.481], [1.69, 7.887, 15.072], [4.817, 5.436, 20.918], [1.755, 9.412, 16.814], [6.563, 2.953, 22.677], [10.31, 1.645, 18.637], [3.063, 9.57, 21.215], [6.676, 5.257, 17.412], [3.07, 5.759, 22.734], [6.543, 3.82, 18.863], [8.317, 0.18, 20.927], [0.416, 0.442, 13.109], [1.415, 4.599, 17.214], [8.725, 9.484, 13.009], [3.065, 0.513, 22.737], [8.274, 6.114, 16.415], [1.313, 0.181, 20.928], [4.812, 2.909, 20.723], [6.565, 9.57, 21.214], [4.655, 9.071, 16.918], [6.567, 5.759, 22.734], [3.867, 0.976, 15.574], [8.321, 2.904, 20.725], [8.318, 5.432, 20.922], [1.214, 8.237, 18.497], [4.583, 2.825, 18.675], [4.814, 1.659, 22.307], [4.818, 6.906, 22.312], [10.066, 5.757, 22.738], [10.067, 4.319, 21.211], [10.253, 8.429, 14.782], [1.317, 6.904, 22.317], [3.063, 4.067, 19.173], [6.568, 8.201, 22.686], [9.863, 6.819, 18.795], [4.816, 8.158, 20.73], [6.563, 0.513, 22.735], [10.102, 5.425, 17.424], [1.498, 6.726, 13.435], [2.955, 6.509, 15.745], [7.849, -0.155, 16.47], [0.822, 7.012, 16.818], [2.88, 1.585, 18.826], [4.958, 9.708, 14.665], [6.454, 0.251, 18.289], [5.16, 0.972, 18.101], [7.603, 1.116, 13.071], [9.946, 5.371, 14.376], [2.284, 6.008, 17.104], [8.34, 7.998, 14.752], [7.159, 10.169, 15.073], [8.351, 8.92, 16.8], [1.55, 1.726, 16.601], [4.438, 6.292, 15.573], [2.867, 6.867, 18.375], [3.091, 9.298, 19.072], [5.759, 9.114, 12.672], [1.738, 1.048, 14.734]]}, "run_times": ["melt and quench of 2 cells with the learned potential PET-MAD, 64 runs (164 atoms): 2,115 to 5,025 s each on 4 vCPUs (AMD EPYC, Intel Xeon).", "r²SCAN relaxation, 128 runs (164 atoms): 393 to 2,494 s each on 16 vCPUs (AMD EPYC, Intel Xeon).", "HSE06 single point, 4 runs (164 atoms): 397 to 763 s each on 16 vCPUs (AMD EPYC)."]}